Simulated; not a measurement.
{"formula": "Nb2Mn4Si5", "space_group": "Ibam", "property": "magnetic moments under pressure", "method": {"name": "r²SCAN, from cells of slightly less and more volume with the shape and atoms relaxed, at 0 K", "program": "dft", "known_error": "In our tests of r²SCAN on three strongly magnetic metals, the net moment's fall with pressure was within 12% of the measured one in two of them, but three times too small in YFe₂, and in 29 crystals whose d ln m/d ln V was 1 or more, another meta-GGA found no magnetic order in half, and typically differed by a factor of two in the rest."}, "notes": ["r²SCAN can give V, Cr or Mn moments that are too large, or that the real metal lacks, and may then make it far too soft. In one test, on ten metals in which a third or more of the atoms were of those elements and had at least 1 μB, three bulk moduli were 24 to 43% below the measured ones, and the rest within 18%.", "The remaining notes are on the crystal's structure and ground state.", "r²SCAN can give a metal moments that are too large, or that the real one lacks, and can choose the wrong order."], "values": {"log_moment_slope_with_log_volume": 1.57, "hydrostatic_bulk_modulus_GPa": 153}, "structure": {"cell": {"a": 7.478, "b": 15.674, "c": 4.971}, "sites": [["Nb", "8j", 0.118, 0.1402, 0], ["Mn", "8g", 0, 0.3078, 0.25], ["Mn", "8j", 0.2447, 0.4394, 0], ["Si", "4a", 0, 0, 0.25], ["Si", "8j", 0.0775, 0.5666, 0], ["Si", "8j", 0.2061, 0.7878, 0]], "relaxed_in": "r²SCAN", "starting_structure": "a guess, made by putting other elements into another crystal's structure, and relaxing or resizing it with learned potentials"}, "ground_state": {"method": "r²SCAN", "program": "dft", "energy_above_hull_meV_per_atom": 0, "magnetic_order": "antiferromagnetic"}, "notes_on_the_results": {"notes": ["With 2% less and more volume (steps of 0.02 in ln V), and the shape and atoms relaxed, in the same magnetic order, the pressure changes by +3.19 and −2.93 GPa, which is a bulk modulus of 153 GPa. Each 1% of volume changes a by 0.32%, b by 0.29% and c by 0.38%.", "The integral of the spin density's size, which is 1.14 μB per atom, changes by −3.24% when squeezed and by +3.04% when stretched, so d ln m/d ln V is 1.57."]}, "run_times": {"this_property": ["r²SCAN relaxation in a fixed cell, 6 runs (22 atoms, 320 k-points, spin-polarised): from 64 s (3 steps) to 2.9 min (4 steps) on 16 vCPUs, summing to 12 min."]}}